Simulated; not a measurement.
{"formula": "MgGa6Sn", "space_group": "P4/mmm", "property": "relaxed structure and formation energy", "method": {"name": "r²SCAN", "program": "dft", "known_error": "On alloys and other crystals with few anions or none in our tests, it missed measured formation enthalpies by 0.05 eV per atom and volumes by 1.5% on average. Its competing phases and elements may have used any of our builds. Put on one zero, their energies agreed within 0.13 meV per atom in nine of ten, but about one magnetic run in fifty ended in another state."}, "notes": ["A learned potential took the relaxation's first steps, and DFT finished it. No distortion of lower symmetry was looked for, except any that an order of spins or orbitals brings, so the crystal may be unstable against one.", "The values with spin–orbit coupling rest on a further run, with no atom moved. All the others leave it out.", "The hull is built from a list of measured and predicted phases of these elements, in the same method. Most of those were relaxed by a learned potential and then loosely by DFT, which in a few left the potential's cell as it was.", "The states at the Fermi level are averaged over about 0.1 eV.", "A label such as Ga1 counts that element's sites, in the structure's order.", "The formation energy is relative to hcp Mg, α-Ga and grey Sn.", "r²SCAN puts grey tin, the reference for Sn, about 0.1 eV per atom too far below white tin, the metal (against the real difference in Mehl et al., arXiv:2010.07168). So a metal's formation energy can be about 0.1 eV too high for each Sn atom, as our fit to measured intermetallics also finds, with a wide scatter. That changes its energy above the hull only where elemental Sn is a competing phase."], "caution": "Some of these results are doubtful; see the notes after them.", "values": {"formation_energy_eV_per_atom": 0.094, "energy_above_hull_meV_per_atom": 154, "cohesive_energy_eV_per_atom": 2.66, "band_gap_eV": 0.0, "states_at_fermi_level_per_eV_per_atom": 0.37, "unenhanced_sommerfeld_coefficient_mJ_per_K2_per_mol_of_atoms": 0.86, "density_g_per_cm3": 6.06, "volume_Å3_per_atom": 19.22, "magnetic_order": "none", "formation_energy_with_spin_orbit_eV_per_atom": 0.095, "band_gap_with_spin_orbit_eV": 0.0, "states_at_fermi_level_with_spin_orbit_per_eV_per_atom": 0.37, "dimensions_of_bonding": 3, "is_polar": false, "nearest_neighbours_Å": {"Ga–Ga": 2.91, "Ga–Sn": 2.91, "Mg–Ga": 2.91}, "neighbours": {"Mg": "12 Ga (4 at 2.91 and 8 at 2.95 Å) [cuboctahedron]", "Ga1": "4 Mg at 2.91 Å and 8 Ga at 2.95 Å [cuboctahedron]", "Ga2": "4 Sn at 2.91 Å and 8 Ga at 3.18 Å [cuboctahedron]", "Ga3": "8 Ga (4 at 2.91, 2 at 2.95 and 2 at 3.18 Å), 2 Mg at 2.95 Å and 2 Sn at 3.18 Å [cuboctahedron]", "Sn": "12 Ga (4 at 2.91 and 8 at 3.18 Å) [cuboctahedron]"}, "lowest_mixture_of_other_formulas": [{"formula": "Mg2Ga5", "space_group": "I4/mmm", "share_of_atoms": 0.438, "formation_energy_eV_per_atom": -0.137, "structure_is_from": "the Materials Project"}, {"formula": "Ga", "share_of_atoms": 0.438}, {"formula": "Sn", "share_of_atoms": 0.125}], "energy_above_that_mixture_meV_per_atom": 154}, "structure": {"cell": {"a": 4.111, "c": 9.098}, "sites": [["Mg", "1a", 0, 0, 0], ["Ga", "1c", 0.5, 0.5, 0], ["Ga", "1d", 0.5, 0.5, 0.5], ["Ga", "4i", 0, 0.5, 0.2332], ["Sn", "1b", 0, 0, 0.5]], "relaxed_in": "r²SCAN", "before_relaxation": {"source": "a calculated one from the Alexandria database", "space_group": "P4/mmm", "cell": {"a": 4.268, "c": 8.671}, "sites": [["Mg", "1a", 0, 0, 0], ["Ga", "1c", 0.5, 0.5, 0], ["Ga", "1d", 0.5, 0.5, 0.5], ["Ga", "4i", 0, 0.5, 0.237], ["Sn", "1b", 0, 0, 0.5]]}}, "notes_on_the_results": {"notes": ["In a separate calculation of its elastic constants at 0 K, a strain lowered the structure's energy, so it came out mechanically unstable. These values are for it undistorted.", "Another structure of this formula, one from Alexandria in space group Amm2, lies 2 meV per atom below the crystal, which counts as a tie, and has nearly the same volume.", "No moments survive from a start with parallel spins."]}, "run_times": {"relaxation_and_ground_state": ["The learned potential PET-MAD, first guess at the structure, which DFT may not use (8 atoms): 16 s on 4 vCPUs (AMD EPYC).", "r²SCAN single point, 3 runs (8 atoms): from 9 s (196 k-points, light settings) to 17 s (196 k-points, spin-polarised, light settings) on 4 vCPUs (Intel Xeon), summing to 36 s.", "r²SCAN relaxation (8 atoms, 294 k-points, 8 steps): 21 s on 4 vCPUs (Intel Xeon).", "r²SCAN relaxation (8 atoms, 576 k-points, 6 steps): 11 s on 16 vCPUs (AMD EPYC).", "r²SCAN single point with band energies (8 atoms, 294 k-points, bands at 148 k-points): 15 s on 4 vCPUs (Intel Xeon).", "r²SCAN single point with density of states (8 atoms, 128 k-points, 1,024-point k-mesh for the density of states): 17 s on 4 vCPUs (Intel Xeon).", "r²SCAN+SOC single point with density of states (8 atoms, 128 k-points, 1,024-point k-mesh for the density of states): 15 s on 16 vCPUs (Intel Xeon).", "Together these used 14 vCPU-minutes."]}}